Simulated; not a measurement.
{"material": "Au(111) on Sr-ended SrHfO₃(010) (orthorhombic perovskite structure)", "family": "metal films on oxides and halides", "design": {"metal": "Au(111)", "substrate": "SrHfO3(010):Sr"}, "interface": "Au(111) on Sr-ended SrHfO₃(010) (orthorhombic perovskite structure)", "metal_structure": "fcc", "model": "A clean film on a clean face, at 0 K. It is strained to a common cell with at least six of its atoms to a layer, and never to a smaller one or a multiple of that, even where the two lattices match, so it usually meets the face at many different sites. The work of adhesion is the work to part them, or twice the metal's surface energy if that is less. The contact angle follows from it by the Young–Dupré equation.", "method": "r²SCAN+rVV10 with PAW at 450 eV, in the DFT code. The learned potential PET-MAD searched for the face's reconstruction and the film's placing, and DFT relaxed the lowest that it found, with the ceramic's lower half held and the film's outer layers rigid. There is no dipole correction. Each material's crystal and surface energy, and an insulator's band edges, were calculated once beforehand, and aren't among this design's timed runs.", "check_against_measurements": {"summary": "The work of adhesion was compared with published wetting, mostly read at second hand (Harding 1970, Ogino 1973, Li 1992, Gladkikh 2015, and others). Nearly all is of liquid drops, whose works were divided by 0.78, the median ratio of the liquids' measured tensions to the calculated surface energies. On 46 pairs, changes were 0.73 J/m² off, against 0.84 for predicting none, but changes of substrate alone were no better than predicting none, and Fe, Co and Ni on silica came out about 1 J/m² too low. So the least change is supported only for a change of metal. A single contact angle, fitted to all pairs, does better, at 0.60. Pairs that reacted in the laboratory were left out, though some are allowed here, such as Ti on MgO. The angle was not scored, and the height and the barrier are unchecked. Three pairs that were found later, on Y₂O₃ and BaTiO₃, were missed by 0.4 to 0.6 J/m², and leave those figures nearly as they are. Only 16 of the listed crystals were compared, so the rest are unchecked, as are films of Sb, Bi and compounds.", "properties": {"work of adhesion": {"bar": "missed, with an error in a change of 0.73 J/m² where at most 0.45 was allowed, and 73% of signs right where 80% were needed", "least_change_taken_as_resolved": "0.8 J/m²"}}, "failed": {"a work of adhesion's change between two substrates": "an error in a change of 0.68 J/m², against a bar of 0.45 and 0.60 for predicting no change"}}, "warnings": ["This face's ending names its highest atoms, or an ionic crystal's highest cation, which needn't make up its whole outer plane."], "work_of_adhesion_J_per_m2": 0.79, "work_to_part_J_per_m2": 0.79, "work_to_part_before_sides_relax_J_per_m2": 0.87, "work_to_part_by_PET_MAD_J_per_m2": 0.51, "given_back_as_sides_relax_J_per_m2": {"film": 0.05, "ceramic": 0.03}, "contact_angle_degrees": 111, "metal_surface_energy_J_per_m2": 1.22, "ceramic_surface_energy_mean_of_both_faces_J_per_m2": 1.52, "first_layer_above_highest_ceramic_atom_angstrom": 2.76, "first_layer_to_nearest_ceramic_atom": {"Au–Sr": {"least_angstrom": 3.15, "mean_angstrom": 3.35, "film_atoms": 14, "film_atoms_near_the_least": 11, "near_means_within_angstrom": 0.35}, "Au–O": {"least_angstrom": 2.49, "mean_angstrom": 3.27, "film_atoms": 14, "film_atoms_near_the_least": 4, "near_means_within_angstrom": 0.35}, "Au–Hf": {"least_angstrom": 4.53, "mean_angstrom": 5.05, "film_atoms": 14, "film_atoms_near_the_least": 4, "near_means_within_angstrom": 0.35}}, "in_the_top_angstrom_of_a_cell_of_the_bare_face": "2 O and 2 Sr", "area_angstrom2": 99.8, "film_principal_strains": [0.0314, -0.0507], "angle_as_laid_between_film_shortest_in_plane_bond_and_face_shortest_repeat_degrees": 0.0, "k_mesh": [5, 2, 1], "electron_barrier_with_HSE06_edges_eV": 3.78, "ceramic_HSE06_gap_on_its_mesh_eV": 5.88, "barrier_range_over_the_middle_atoms_eV": 0.56, "barrier_definition": "The bulk's HSE06 conduction edge, lined up on the electrostatic potential at the slab's middle atoms, less the slab's r²SCAN+rVV10 Fermi level. The range is the span of those atoms' line-ups. That span is between single sites of a thin, relaxed slab, and isn't the mean's error. In 173 test designs the innermost atoms alone moved the mean by at most about 0.25 eV.", "bulk_HSE06_and_r2SCAN_edges_seconds_on_16_CPUs": 79, "crystals": ["SrHfO₃ is indexed in Pnma, with a = 5.781 Å, b = 8.139 Å, c = 5.754 Å, as DFT relaxed it. It started from the Materials Project's entry mp-3378, which PET-MAD relaxed first."], "structure_relaxed_by_PET_MAD": {"cell_angstrom": [[5.754, 0.0, 0.0], [0.0, 17.343, 0.0], [0.0, 0.0, 27.679]], "elements": ["Sr", "Sr", "Sr", "Sr", "Sr", "Sr", "O", "O", "O", "O", "O", "O", "O", "O", "O", "O", "O", "O", "Hf", "Hf", "Hf", "Hf", "Hf", "Hf", "O", "O", "O", "O", "O", "O", "Sr", "Sr", "Sr", "Sr", "Sr", "Sr", "O", "O", "O", "O", "O", "O", "O", "O", "O", "O", "O", "O", "Hf", "Hf", "Hf", "Hf", "Hf", "Hf", "O", "O", "O", "O", "O", "O", "Au", "Au", "Au", "Au", "Au", "Au", "Au", "Au", "Au", "Au", "Au", "Au", "Au", "Au", "Au", "Au", "Au", "Au", "Au", "Au", "Au", "Au", "Au", "Au", "Au", "Au", "Au", "Au", "Au", "Au", "Au", "Au", "Au", "Au", "Au", "Au", "Au", "Au", "Au", "Au", "Au", "Au", "Au", "Au", "Au", "Au", "Au", "Au", "Au", "Au", "Au", "Au", "Au", "Au", "Au", "Au"], "positions_angstrom": [[5.672, 11.758, 11.756], [5.663, 0.191, 11.75], [5.677, 5.97, 11.748], [2.954, 14.661, 11.766], [2.953, 3.083, 11.751], [2.957, 8.882, 11.75], [5.388, 14.311, 11.805], [5.387, 2.766, 11.811], [5.4, 8.529, 11.821], [3.23, 17.222, 11.812], [3.242, 5.643, 11.816], [3.246, 11.418, 11.803], [1.704, 13.276, 10.057], [1.695, 1.71, 10.051], [1.702, 7.492, 10.053], [1.172, 16.164, 10.051], [1.18, 4.599, 10.05], [1.175, 10.381, 10.05], [2.867, 0.017, 9.841], [2.873, 5.798, 9.844], [2.872, 11.583, 9.842], [0.002, 14.467, 9.842], [0.001, 2.906, 9.842], [0.004, 8.687, 9.844], [4.561, 12.763, 9.514], [4.555, 1.207, 9.522], [4.562, 6.983, 9.524], [4.07, 15.66, 9.527], [4.072, 4.099, 9.518], [4.072, 9.872, 9.524], [2.909, 14.3, 7.725], [2.909, 2.738, 7.725], [2.909, 8.519, 7.725], [5.721, 17.191, 7.725], [5.721, 5.629, 7.725], [5.721, 11.41, 7.725], [2.471, 11.649, 7.725], [2.471, 0.087, 7.725], [2.471, 5.868, 7.725], [0.405, 14.539, 7.725], [0.405, 2.977, 7.725], [0.405, 8.758, 7.725], [4.238, 15.82, 6.043], [4.238, 4.258, 6.043], [4.238, 10.039, 6.043], [4.392, 12.93, 6.042], [4.392, 1.368, 6.042], [4.392, 7.149, 6.042], [0.056, 14.429, 5.801], [0.056, 2.867, 5.801], [0.056, 8.648, 5.801], [2.821, 17.32, 5.801], [2.821, 5.758, 5.801], [2.821, 11.539, 5.801], [1.328, 16.001, 5.5], [1.328, 4.439, 5.5], [1.328, 10.22, 5.5], [1.549, 13.111, 5.503], [1.549, 1.549, 5.503], [1.549, 7.33, 5.503], [4.912, 3.307, 14.78], [7.777, 3.309, 14.912], [6.52, 5.773, 14.902], [5.281, 8.261, 14.72], [9.379, 5.778, 14.734], [8.145, 8.248, 14.911], [6.928, 10.734, 14.873], [5.725, 13.233, 14.867], [9.8, 10.739, 14.851], [8.593, 13.22, 14.892], [7.382, 15.706, 14.884], [6.166, 0.843, 14.93], [10.266, 15.712, 14.88], [9.025, 0.837, 14.784], [4.719, 1.691, 17.336], [7.617, 1.683, 17.376], [6.358, 4.153, 17.374], [5.106, 6.641, 17.302], [9.259, 4.174, 17.319], [7.999, 6.62, 17.362], [6.741, 9.09, 17.356], [5.521, 11.581, 17.348], [9.638, 9.105, 17.326], [8.399, 11.572, 17.366], [7.183, 14.061, 17.373], [5.959, 16.546, 17.381], [10.059, 14.065, 17.36], [8.842, 16.554, 17.35], [4.565, 0.04, 19.812], [7.442, 0.04, 19.812], [6.209, 2.517, 19.812], [4.976, 4.995, 19.812], [9.086, 2.517, 19.812], [7.853, 4.995, 19.812], [6.62, 7.472, 19.812], [5.387, 9.95, 19.812], [9.496, 7.472, 19.812], [8.264, 9.95, 19.812], [7.031, 12.428, 19.812], [5.798, 14.905, 19.812], [9.908, 12.428, 19.812], [8.674, 14.905, 19.812], [4.839, 3.343, 22.179], [7.716, 3.343, 22.179], [6.483, 5.821, 22.179], [5.25, 8.298, 22.179], [9.36, 5.821, 22.179], [8.127, 8.298, 22.179], [6.894, 10.776, 22.179], [5.661, 13.254, 22.179], [9.77, 10.776, 22.179], [8.538, 13.254, 22.179], [7.305, 15.731, 22.179], [6.072, 0.866, 22.179], [10.182, 15.731, 22.179], [8.948, 0.866, 22.179]]}, "structure_relaxed_by_DFT": {"cell_angstrom": [[5.754, 0.0, 0.0], [0.0, 17.343, 0.0], [0.0, 0.0, 27.679]], "elements": ["Sr", "Sr", "Sr", "Sr", "Sr", "Sr", "O", "O", "O", "O", "O", "O", "O", "O", "O", "O", "O", "O", "Hf", "Hf", "Hf", "Hf", "Hf", "Hf", "O", "O", "O", "O", "O", "O", "Sr", "Sr", "Sr", "Sr", "Sr", "Sr", "O", "O", "O", "O", "O", "O", "O", "O", "O", "O", "O", "O", "Hf", "Hf", "Hf", "Hf", "Hf", "Hf", "O", "O", "O", "O", "O", "O", "Au", "Au", "Au", "Au", "Au", "Au", "Au", "Au", "Au", "Au", "Au", "Au", "Au", "Au", "Au", "Au", "Au", "Au", "Au", "Au", "Au", "Au", "Au", "Au", "Au", "Au", "Au", "Au", "Au", "Au", "Au", "Au", "Au", "Au", "Au", "Au", "Au", "Au", "Au", "Au", "Au", "Au", "Au", "Au", "Au", "Au", "Au", "Au", "Au", "Au", "Au", "Au", "Au", "Au", "Au", "Au"], "positions_angstrom": [[5.694, 11.761, 11.697], [5.686, 0.19, 11.701], [5.7, 5.927, 11.659], [2.945, 14.659, 11.717], [2.937, 3.056, 11.67], [2.934, 8.874, 11.689], [5.388, 14.323, 11.801], [5.399, 2.824, 11.812], [5.405, 8.519, 11.837], [3.228, 17.294, 11.818], [3.235, 5.662, 11.826], [3.255, 11.418, 11.801], [1.68, 13.249, 10.051], [1.656, 1.68, 10.027], [1.67, 7.46, 10.038], [1.211, 16.138, 10.053], [1.226, 4.565, 10.021], [1.212, 10.346, 10.049], [2.869, 0.019, 9.823], [2.877, 5.8, 9.819], [2.88, 11.584, 9.828], [0.007, 14.468, 9.83], [0.004, 2.908, 9.816], [0.007, 8.688, 9.824], [4.542, 12.788, 9.512], [4.528, 1.243, 9.523], [4.54, 7.01, 9.525], [4.096, 15.691, 9.539], [4.105, 4.134, 9.516], [4.101, 9.892, 9.524], [2.909, 14.3, 7.725], [2.909, 2.738, 7.725], [2.909, 8.519, 7.725], [5.721, 17.191, 7.725], [5.721, 5.629, 7.725], [5.721, 11.41, 7.725], [2.471, 11.649, 7.725], [2.471, 0.087, 7.725], [2.471, 5.868, 7.725], [0.405, 14.539, 7.725], [0.405, 2.977, 7.725], [0.405, 8.758, 7.725], [4.238, 15.82, 6.043], [4.238, 4.258, 6.043], [4.238, 10.039, 6.043], [4.392, 12.93, 6.042], [4.392, 1.368, 6.042], [4.392, 7.149, 6.042], [0.056, 14.429, 5.801], [0.056, 2.867, 5.801], [0.056, 8.648, 5.801], [2.821, 17.32, 5.801], [2.821, 5.758, 5.801], [2.821, 11.539, 5.801], [1.328, 16.001, 5.5], [1.328, 4.439, 5.5], [1.328, 10.22, 5.5], [1.549, 13.111, 5.503], [1.549, 1.549, 5.503], [1.549, 7.33, 5.503], [4.934, 3.291, 14.447], [7.787, 3.297, 14.71], [6.508, 5.776, 14.704], [5.285, 8.263, 14.309], [9.355, 5.758, 14.349], [8.149, 8.241, 14.727], [6.913, 10.726, 14.657], [5.723, 13.228, 14.638], [9.784, 10.74, 14.58], [8.588, 13.222, 14.689], [7.388, 15.702, 14.667], [6.184, 0.837, 14.746], [10.28, 15.71, 14.661], [9.035, 0.822, 14.462], [4.709, 1.704, 17.021], [7.625, 1.686, 17.086], [6.351, 4.151, 17.076], [5.075, 6.648, 16.966], [9.278, 4.192, 16.98], [7.992, 6.606, 17.066], [6.715, 9.071, 17.057], [5.502, 11.57, 17.047], [9.64, 9.105, 17.009], [8.388, 11.559, 17.07], [7.172, 14.054, 17.084], [5.958, 16.546, 17.096], [10.055, 14.064, 17.069], [8.846, 16.566, 17.049], [4.543, 0.029, 19.428], [7.42, 0.029, 19.428], [6.187, 2.506, 19.428], [4.954, 4.984, 19.428], [9.064, 2.506, 19.428], [7.831, 4.984, 19.428], [6.598, 7.462, 19.428], [5.365, 9.939, 19.428], [9.475, 7.462, 19.428], [8.242, 9.939, 19.428], [7.009, 12.417, 19.428], [5.776, 14.894, 19.428], [9.886, 12.417, 19.428], [8.653, 14.894, 19.428], [4.817, 3.332, 21.795], [7.694, 3.332, 21.795], [6.461, 5.81, 21.795], [5.228, 8.288, 21.795], [9.338, 5.81, 21.795], [8.105, 8.288, 21.795], [6.872, 10.765, 21.795], [5.639, 13.243, 21.795], [9.749, 10.765, 21.795], [8.516, 13.243, 21.795], [7.283, 15.72, 21.795], [6.05, 0.855, 21.795], [10.16, 15.72, 21.795], [8.927, 0.855, 21.795]]}, "run_times": ["search of a film's placings with PET-MAD (116 atoms): 114 s on 16 vCPUs (AMD EPYC).", "r²SCAN+rVV10 relaxation of a slab, 5 runs (56 to 116 atoms): 90 to 908 s each on 16 vCPUs (AMD EPYC).", "r²SCAN+rVV10 levels of a slab (116 atoms): 160 s on 16 vCPUs (AMD EPYC)."]}